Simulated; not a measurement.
{"formula": "HfCo2", "space_group": "Fd-3m", "property": "relaxed structure and ground state", "method": {"name": "PBE", "program": "dft", "in_general": "The crystal is relaxed with density functional theory in a plane-wave PAW code, using PBE, a GGA functional, with spin. DFT starts from a learned potential's guess (PET-MAD or PET-OMat) where that lies near the starting structure, and from the starting structure too where the guess goes far. A few collinear magnetic orders are tried wherever a moment survives, and the relaxation keeps the starting symmetry unless such an order lowers it. All this is at 0 K, for perfectly ordered crystals, without zero-point energy, spin–orbit coupling, a Hubbard U or long-range dispersion forces."}, "caution": "Some of these results are doubtful; see the notes after them.", "values": {"volume_Å3_per_atom": 13.6, "density_g_per_cm3": 12.06, "formation_energy_eV_per_atom": -0.363, "band_gap_eV": 0.0, "magnetic_order": "ferromagnetic", "net_spin_moment_μB_per_formula_unit": 1.23, "largest_atomic_spin_moment_μB": 0.74}, "structure": {"origin_choice": 2, "cell": {"a": 6.886}, "sites": [["Hf", "8a", 0.125, 0.125, 0.125], ["Co", "16d", 0.5, 0.5, 0.5]], "relaxed_in": "PBE", "starting_structure": "a measured one from the Crystallography Open Database", "before_relaxation": {"space_group": "Fd-3m", "origin_choice": 2, "cell": {"a": 6.898}, "sites": [["Hf", "8a", 0.125, 0.125, 0.125], ["Co", "16d", 0.5, 0.5, 0.5]]}}, "measured": ["Measured at an unlisted temperature: a = 6.898 Å (Buschow et al., Journal of the Less-Common Metals 59, 61, 1978; COD 1524140). The relaxed volume is 0.5% smaller."], "notes_on_the_results": {"notes": ["Relaxed HfCo₂: space group Fd-3m, 6 atoms in the primitive cell, 13.60 Å³ per atom, 12.06 g/cm³", "Neighbours: Hf has 12 Co at 2.85 Å and 4 Hf at 2.98 Å. Co has 6 Co at 2.43 Å and 6 Hf at 2.85 Å [icosahedron].", "Formation energy: −0.363 eV per atom, from hcp Hf (space group P6_3/mmc) and ferromagnetic hcp Co (space group P6_3/mmc).", "Magnetism: ferromagnetic, with a net moment of 1.23 μB per formula unit (μ₀M = 0.352 T). The moments within atomic spheres, whose radii are about 0.4 of each atom's shortest bond and so grow with it, are Hf −0.12, Co 0.74 μB. DFT often gives a metal weak moments that the real one lacks, so these may not be real.", "This is the lowest state found from seven collinear starts. On the structure relaxed from parallel spins, rougher runs with fewer k-points give the states these energies in meV per Co: parallel, 0; no moments, +8.1. With each relaxed and with the full k-points, the best other state lies 7.8 meV per Co higher.", "Band gap (PBE): none, so it is a metal. The density of states at the Fermi level, averaged over about 0.1 eV, is 1.40 per eV per atom. Its spin polarisation is 49%, in favour of the minority spin."]}, "run_times": {"this_calculation": ["PBE single point, 9 runs: from 3 s (6 atoms, 7×7×7 k-mesh, light settings) to 48 s (12 atoms, 256 k-points, spin-polarised, light settings) on 4 vCPUs (AMD EPYC), summing to 2.0 min.", "PBE relaxation, 2 runs (6 atoms, 8×8×8 k-mesh, 5 steps): 6 s and 10 s (spin-polarised) on 4 vCPUs (AMD EPYC).", "PBE single point, 3 runs (spin-polarised, light settings): from 30 s (6 atoms, 7×7×7 k-mesh) to 71 s (12 atoms, 256 k-points) on 4 vCPUs (AMD EPYC), summing to 2.3 min.", "PBE single point (6 atoms, 7×7×7 k-mesh, spin-polarised, light settings): 33 s on 16 vCPUs (AMD EPYC).", "PBE single point with band energies (6 atoms, 10×10×10 k-mesh, bands at 108 k-points, spin-polarised): 10 s on 4 vCPUs (AMD EPYC).", "Together these used 28 vCPU-minutes."]}}